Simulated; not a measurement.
{"formula": "Ni2SiO4", "space_group": "Fd-3m", "property": "the elastic constants, and the bulk, shear and Young's moduli", "method": {"name": "small strains, starting from the crystal as relaxed in r²SCAN+U (U = 2.4 eV on Ni)", "program": "our DFT code", "run_in": "r²SCAN+U", "as_run": ["Our DFT code strained the relaxed crystal, in r²SCAN+U."], "in_general": "The cell is strained slightly along each independent direction, its atoms are relaxed, and the elastic constants are read from the stresses, in the ground state's own method and magnetic order. The moduli are Hill's means for a dense polycrystal at 0 K. They say how a perfect crystal gives at first, and nothing of when it yields or breaks. Our DFT code, VASP or ABINIT gives the forces and stresses, and our own scripts fit the constants to them. Outside our DFT code they also relax the atoms, and they correct VASP's stress for its cutoff."}, "notes": ["Our DFT code strained the relaxed crystal, in r²SCAN+U."], "values": {"bulk_modulus_in_GPa": 224, "shear_modulus_in_GPa": 110, "Young's_modulus_in_GPa": 283}, "structure": {"origin_choice": 2, "cell": {"a": 8.057}, "sites": [["Ni", "16c", 0, 0, 0], ["Si", "8b", 0.375, 0.375, 0.375], ["O", "32e", 0.2563, 0.2563, 0.2563]], "relaxed_in": "r²SCAN+U (U = 2.4 eV on Ni)", "starting_structure": "a measured one from the Crystallography Open Database"}, "notes_on_the_results": {"notes": ["Elastic constants in GPa (atoms relaxed under strains of about 1%, averaged over magnetic domains): C₁₁ = 373, C₁₂ = 150, C₄₄ = 109.", "A polycrystal, by Hill's mean: bulk modulus 224 GPa, shear modulus 110 GPa, Young's modulus 283 GPa, Poisson's ratio 0.29."]}, "run_times": {"this_calculation": ["Our DFT code, r²SCAN+U relaxation in a fixed cell for the elastic constants, 3 runs (28 atoms, 72 k-points, spin-polarised, 5 steps): 29 to 56 s each on 16 vCPUs (AMD EPYC), summing to 1.9 min.", "Our DFT code, r²SCAN+U relaxation in a fixed cell for the elastic constants (28 atoms, 72 k-points, spin-polarised, 5 steps): 5 s on one H100 GPU.", "Our DFT code, r²SCAN+U relaxation in a fixed cell for the elastic constants (28 atoms, 72 k-points, spin-polarised, 3 steps): 43 s on 4 vCPUs (AMD EPYC 9R45).", "Together these used 33 vCPU-minutes and 5 s of an H100."]}}